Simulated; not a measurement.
{"formula": "GdSbO2Br2", "space_group": "P4mm", "property": "magnetic ground state among collinear orders", "method": {"name": "r²SCAN+rVV10", "program": "dft", "known_error": "On compounds whose moments are Gd's in our tests, it told rightly whether a magnet has a net moment or is an antiferromagnet in 74 of 88, and gave a net moment to 14 of the 68 antiferromagnets. Its competing phases and elements may have used any of our builds. Put on one zero, their energies agreed within 0.13 meV per atom in nine of ten, but about one magnetic run in fifty ended in another state."}, "notes": ["The moments are spins alone, and a site's is that within a sphere whose radius is about 0.4 of its atom's shortest bond.", "The values with spin–orbit coupling rest on a further run, with no atom moved and the spins started along c. All the others leave it out.", "The gap in r²SCAN+rVV10 is typically 20 to 30% too narrow, by our tests."], "caution": "Some of these results are doubtful; see the notes after them.", "structure": {"cell": {"a": 3.846, "c": 7.946}, "sites": [["Gd", "1a", 0, 0, 0], ["Sb", "1b", 0.5, 0.5, 0.2985], ["O", "2c", 0.5, 0, 0.1556], ["Br", "1a", 0, 0, 0.5065], ["Br", "1b", 0.5, 0.5, 0.815]], "relaxed_in": "r²SCAN+rVV10", "starting_structure": "a calculated one, made by putting other elements into a structure from the Materials Project or the Crystallography Open Database and relaxing it with the learned potential PET-OMat"}, "values": {"magnetic_order": "antiferromagnetic", "kind_of_order_is_decided_in_this_method": true, "net_moment_μB_per_formula_unit": 0.0, "site_moments_μB": {"Gd": [6.86, -6.86]}, "with_spin_orbit": {"sizes_of_spin_moments_μB": {"Gd": 6.83}}, "without_it_on_the_same_k_points": {"sizes_of_spin_moments_μB": {"Gd": 6.86}}, "list_of_orders": [{"order": "the ground state's order (spins opposed in all of the Gd–Gd pairs at 3.85 Å and none at 7.95 Å)", "energy_meV_per_magnetic_atom": -1.9}, {"order": "spins opposed in all of the Gd–Gd pairs at 3.85 Å and all at 7.95 Å", "energy_meV_per_magnetic_atom": -1.9}, {"order": "spins opposed in half of the Gd–Gd pairs at 3.85 Å and all at 7.95 Å", "energy_meV_per_magnetic_atom": -1.1}, {"order": "spins opposed in half of the Gd–Gd pairs at 3.85 Å and none at 7.95 Å", "energy_meV_per_magnetic_atom": -1.1}, {"order": "parallel spins", "energy_meV_per_magnetic_atom": 0}]}, "ground_state": {"method": "r²SCAN+rVV10", "program": "dft", "energy_above_hull_meV_per_atom": 24}, "notes_on_the_results": {"notes": ["By their coarse meshes of k-points, the list's energies can be several meV off.", "The crystal's relaxation moved far from the starting structure.", "Spins are opposed in all of the Gd–Gd pairs at 3.85 Å and in none at 5.44 Å. The spins form alternating (110) layers, 2.7 Å apart.", "This is the lowest state found from ten collinear starts. The list's distances and energies, per Gd, are from rougher runs with fewer k-points, on the structure relaxed from parallel spins. With the full k-points, and relaxed only where that promised a gain, this state lies 1.9 meV per Gd below parallel spins. Relaxing this order promised next to no gain, so its structure is the one to which the parallel start relaxed. The list leaves out further states, from 0.0 up."]}}